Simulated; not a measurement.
{"material": "P4/mmm MnIr(110) on I4/mmm In(110)", "family": "joints between two conductors", "design": {"substrate": "In", "film": "MnIr", "fit": 1}, "method": "One abrupt interface between two stoichiometric slabs in vacuum, at 0 K, with the film strained to the substrate. Indices are on the axes of each space group's standard setting. Each crystal was relaxed beforehand in r²SCAN+rVV10 in VASP. The learned potential PET-MAD ranked its faces and endings, and with D3 chose the arrangement, and but for magnetic metals and some other magnets set the film's thinning and inner displacements and each slab's far face, which DFT holds as they are. r²SCAN+rVV10 in our DFT code (PAW, 480 eV, dipole correction) relaxed up to 6 Å on each side of the interface, and the same atoms of each slab alone, for up to three pairs of endings. The values are those of the pair with the highest work of separation less the cost of its two cuts, which is the potential's less what the bare slabs gain in DFT.", "check_against_measurements": {"summary": "The works were compared with published values for 30 pairs. The 6 pairs of solid elements, whose values rest on estimated surface energies, were 0.27 J/m² off (root mean square), but the 24 of a metal on a carbide, nitride or boride, mostly measured as liquid drops and then raised by 28% (the median by which the solid metals' calculated surface energies exceed their liquids' measured surface tensions), were 1.3 J/m² too high on average, and their differences hardly beat predicting none (1.15 against 1.26 J/m²). The work functions of 41 faces, nearly all of elements, were 0.31 eV off, and 0.11 eV too low on average. Works between other compounds, and the distance, are unchecked. About a fifth of the library was added after this comparison: most of its magnets, ordered alloys and semimetals, every crystal of over 24 atoms, and those with Pr, Nd or a noble gas.", "properties": {"work of separation": {"bar": "missed, with an error in a change of 1.18 J/m², against a bar of 0.45 and 1.44 for predicting no change", "least_change_taken_as_resolved": "1.45 J/m²"}, "contact potential": {"bar": "missed, with an error in a change of 0.41 eV, against a bar of 0.30 and 0.82 for predicting no change", "least_change_taken_as_resolved": "0.45 eV"}}}, "warnings": ["r²SCAN often makes a magnetic metal's moments too large, as it may MnIr's.", "Nothing tests how far the two crystals would react in time, or whether this interface could be grown. Other faces, endings or oxygen contents can give very different values."], "caution": "Some of these results are doubtful; see the notes after them.", "substrate": {"formula": "In", "space_group": "I4/mmm", "face": "(110)", "cells_in_the_ending": 1, "outer_planes_before_relaxing": "In, In at 2.3 Å", "bare_work_function_eV": 4.1}, "film": {"formula": "MnIr", "space_group": "P4/mmm", "face": "(110)", "cells_in_the_ending": 1, "outer_planes_before_relaxing": "MnIr, MnIr at 1.9 Å", "on_the_relaxed_bare_face": "each element's outermost atom lies at a depth of 0.0 Å for Mn and 0.1 Å for Ir", "note": "The lattice lengths are the unstrained crystal's, and the bare levels the strained film's.", "bare_work_function_eV": 4.86}, "fit": "4 cells of MnIr(110) on 5 of In(110), with [001] along [3-3-1], in 55.2 Å² and 73 atoms; the film is strained by +2.9% and −3.4% in the plane and +0.3% along its normal", "values": {"work_of_separation_J_per_m2": 2.92, "shortest_distance_across_A": 2.69, "contact_potential_eV": 0.76}, "standard_errors": {}, "definitions": {"work_of_separation_J_per_m2": "The energy to part the interface into two relaxed slabs, with the film still strained.", "shortest_distance_across_A": "The shortest distance between an atom of the substrate and one of the film.", "contact_potential_eV": "The film's work function less the substrate's, on the bare faces that join."}, "search": ["the learned potential PET-MAD, with D3's dispersion, relaxed 32 placings, and has a work of separation of 2.98 J/m² for this one", "MnIr ends, before relaxing and in one cell of its face, in MnIr, MnIr at 1.9 Å", "MnIr's (110) is (100) on the fcc-like axes that are often used for it", "the potential has no spin, and was given V in place of Mn", "in the search, magnetic MnIr kept its bulk's structure throughout"], "other_endings": [], "bonding": "shortest distance across 2.69 Å (Ir–In, the film's atom first); contacts within 1.17 times their covalent radii and 0.7 Å of both atoms' shortest: Ir–In 18.1 per nm² at 2.69–2.99 Å, Mn–In 18.1 per nm² at 2.72–3.02 Å", "magnetism": ["bulk MnIr is antiferromagnetic, with 3.4 µB on Mn, which came lowest from 6 collinear starts in VASP's r²SCAN before it was relaxed, by 252 meV for each magnetic atom; longer and non-collinear orders weren't tried, and the real crystal's may differ", "in our DFT code's spheres, which differ from VASP's, its magnetic atoms nearest the interface have 3.5 to 3.7 µB on Mn, against 3.9 µB on Mn at the bare face; inside the slab they have 3.3 to 3.4 µB on Mn", "MnIr's cells are counted as magnetic ones, and its slab's moments needn't cancel", "with spins started as in the bulk, the joined cell has 0.7 µB, and its parts 0.4"], "moments_of_the_structures_atoms_bohr_magnetons": [0.0, -0.0, 0.0, 0.0, -0.01, 0.0, -0.0, 0.0, -0.01, -0.01, 0.0, -0.0, 0.0, -0.0, -0.02, -0.01, -0.0, 0.0, 0.0, -0.02, -0.0, -0.01, 0.0, 0.0, -0.03, 0.06, -3.85, 3.51, 0.15, 0.01, -3.34, 3.38, 0.01, -0.11, -3.36, 3.55, 0.08, 0.06, -3.85, 3.51, 0.14, 0.01, -3.35, 3.37, 0.01, -0.11, -3.39, 3.52, 0.06, 0.06, -3.85, 3.51, 0.15, 0.01, -3.34, 3.39, 0.01, -0.1, -3.43, 3.68, 0.08, 0.06, -3.85, 3.51, 0.14, 0.01, -3.35, 3.39, 0.01, -0.1, -3.4, 3.67, 0.06], "structure": {"cell_A": [[3.26, 6.645, 0.0], [-6.676, 3.322, 0.0], [0.0, 0.0, 34.56]], "symbols": "In In In In In In In In In In In In In In In In In In In In In In In In In Ir Mn Mn Ir Ir Mn Mn Ir Ir Mn Mn Ir Ir Mn Mn Ir Ir Mn Mn Ir Ir Mn Mn Ir Ir Mn Mn Ir Ir Mn Mn Ir Ir Mn Mn Ir Ir Mn Mn Ir Ir Mn Mn Ir Ir Mn Mn Ir", "substrate_atoms": 25, "positions_from_the_learned_potential_A": [[-3.35, 3.32, 6.59], [-1.71, 4.98, 8.92], [-3.35, 3.32, 11.26], [-1.71, 4.97, 13.76], [-3.96, 3.99, 16.07], [-3.38, 6.64, 6.59], [-1.74, 8.3, 8.92], [-3.38, 6.64, 11.26], [-1.7, 8.36, 13.6], [-2.58, 6.89, 16.06], [-3.41, 9.97, 6.59], [-5.03, 4.98, 8.92], [-0.0, 0.0, 11.26], [-5.07, 4.93, 13.49], [-0.15, 2.2, 16.05], [-0.03, 3.32, 6.59], [1.62, 4.98, 8.92], [-0.03, 3.32, 11.26], [1.64, 5.0, 13.31], [1.16, 5.02, 16.09], [-0.06, 6.64, 6.59], [-1.68, 1.66, 8.92], [-0.06, 6.64, 11.26], [-1.66, 1.76, 13.45], [0.27, 7.84, 16.1], [-2.23, 7.01, 27.97], [-1.37, 4.52, 27.97], [-3.04, 5.35, 26.04], [-0.56, 6.18, 26.04], [-2.23, 7.01, 24.1], [-1.37, 4.52, 24.1], [-3.04, 5.35, 22.17], [-0.56, 6.18, 22.17], [-2.23, 7.01, 20.24], [-1.37, 4.52, 20.24], [-3.04, 5.35, 18.3], [-0.56, 6.18, 18.3], [1.11, 5.35, 27.97], [-4.71, 6.18, 27.97], [0.29, 3.69, 26.04], [-3.9, 7.84, 26.04], [1.11, 5.35, 24.1], [-4.71, 6.18, 24.1], [0.29, 3.69, 22.17], [-3.9, 7.84, 22.17], [1.11, 5.35, 20.24], [-4.71, 6.18, 20.24], [0.29, 3.69, 18.3], [-3.9, 7.84, 18.3], [-3.86, 3.69, 27.97], [0.26, 7.84, 27.97], [-1.41, 8.67, 26.04], [-2.19, 2.86, 26.04], [-3.86, 3.69, 24.1], [0.26, 7.84, 24.1], [-1.41, 8.67, 22.17], [-2.19, 2.86, 22.17], [-3.86, 3.69, 20.24], [0.26, 7.84, 20.24], [-1.41, 8.67, 18.3], [-2.19, 2.86, 18.3], [-0.52, 2.03, 27.97], [-3.08, 9.5, 27.97], [1.92, 7.01, 26.04], [-5.53, 4.52, 26.04], [-0.52, 2.03, 24.1], [-3.08, 9.5, 24.1], [1.92, 7.01, 22.17], [-5.53, 4.52, 22.17], [-0.52, 2.03, 20.24], [-3.08, 9.5, 20.24], [1.92, 7.01, 18.3], [-5.53, 4.52, 18.3]], "relaxed_positions_A": [[-3.35, 3.32, 6.59], [-1.71, 4.98, 8.92], [-3.35, 3.32, 11.26], [-1.71, 4.96, 14.05], [-3.93, 3.97, 16.32], [-3.38, 6.64, 6.59], [-1.74, 8.3, 8.92], [-3.38, 6.64, 11.26], [-1.7, 8.35, 13.81], [-2.58, 6.89, 16.31], [-3.41, 9.97, 6.59], [-5.03, 4.98, 8.92], [0.0, 0.0, 11.26], [-5.08, 4.94, 13.72], [-0.16, 2.16, 16.31], [-0.03, 3.32, 6.59], [1.62, 4.98, 8.92], [-0.03, 3.32, 11.26], [1.67, 4.98, 13.53], [1.17, 5.01, 16.35], [-0.06, 6.64, 6.59], [-1.68, 1.66, 8.92], [-0.06, 6.64, 11.26], [-1.63, 1.76, 13.64], [0.27, 7.8, 16.27], [-2.22, 6.99, 28.11], [-1.36, 4.5, 28.11], [-3.03, 5.33, 26.18], [-0.55, 6.16, 26.18], [-2.22, 6.99, 24.24], [-1.36, 4.5, 24.24], [-3.03, 5.33, 22.32], [-0.55, 6.16, 22.31], [-2.2, 6.99, 20.37], [-1.36, 4.5, 20.39], [-2.98, 5.31, 18.54], [-0.54, 6.2, 18.37], [1.12, 5.33, 28.11], [-4.7, 6.16, 28.11], [0.3, 3.67, 26.18], [-3.89, 7.82, 26.18], [1.12, 5.33, 24.24], [-4.7, 6.16, 24.24], [0.3, 3.67, 22.32], [-3.88, 7.83, 22.31], [1.11, 5.34, 20.37], [-4.7, 6.16, 20.41], [0.25, 3.69, 18.55], [-3.91, 7.77, 18.47], [-3.85, 3.67, 28.11], [0.27, 7.82, 28.11], [-1.4, 8.65, 26.18], [-2.18, 2.84, 26.18], [-3.85, 3.67, 24.24], [0.27, 7.82, 24.24], [-1.4, 8.65, 22.32], [-2.18, 2.84, 22.31], [-3.84, 3.66, 20.37], [0.27, 7.82, 20.36], [-1.47, 8.69, 18.45], [-2.19, 2.81, 18.37], [-0.51, 2.01, 28.11], [-3.07, 9.49, 28.11], [1.94, 6.99, 26.18], [-5.52, 4.5, 26.18], [-0.51, 2.01, 24.24], [-3.07, 9.49, 24.24], [1.93, 6.99, 22.32], [-5.52, 4.5, 22.31], [-0.52, 2.01, 20.37], [-3.07, 9.48, 20.38], [2.01, 6.95, 18.44], [-5.5, 4.54, 18.47]], "largest_force_eV_per_A": 0.057}, "notes_on_the_results": {"warnings": ["The joined cell has rearranged, moving an atom of In in In by 2.2 Å, and another search could end elsewhere.", "The calculated cell of In differs in shape from its measured one by over 5%, so the fit and the strains may not be the real crystal's."]}, "run_times": ["structure search with the learned potential PET-MAD and D3 (73 atoms): 153 s on 16 vCPUs (AMD EPYC).", "r²SCAN+rVV10 relaxation of a slab in our DFT code, 3 runs (25 to 73 atoms): 28 to 253 s each on 16 vCPUs (AMD EPYC, Intel Xeon).", "r²SCAN+rVV10 single point of a slab in our DFT code, 3 runs (25 to 73 atoms): 29 to 219 s each on 16 vCPUs (AMD EPYC, Intel Xeon)."]}